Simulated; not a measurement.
{"formula": "K2Ni3F8", "space_group": "C2/m", "property": "Bader charges", "method": {"name": "r²SCAN+U (U = 2.4 eV on Ni), with Bader's analysis of the density", "program": "our DFT code", "known_error": "In our tests on over 100 crystals, our DFT code's and VASP's mean charges of an element differed by 0.01 e in the median, and by about 0.3 e at most, in perchlorates, where our DFT code's match a calculation with all the electrons."}, "notes": ["A Bader charge is not an oxidation state: in a salt it's usually smaller, and in an alloy it also counts how the atoms share the space.", "Our own script averages the atoms' charges, and gives any maximum of the density on a bond between two like atoms of a non-metal or metalloid to those atoms.", "The remaining notes are on the crystal's structure and ground state.", "In our tests on five chlorides and bromides, the gap in r²SCAN with a U was up to 1.5 eV too narrow. We have tested no fluoride, whose gap may be several eV too narrow.", "r²SCAN+U can choose the wrong magnetic order, or give one to a crystal that really has none."], "caution": "The crystal's structure or ground state is in some doubt; see the notes after the results.", "values": {"mean_charges_e": {"K": 0.91, "Ni": 1.48, "F": -0.78}, "mean_basin_volumes_Å3": {"K": 19.6, "Ni": 9.1, "F": 14.8}}, "structure": {"cell": {"a": 12.379, "b": 6.194, "c": 5.303, "beta": 108.67}, "sites": [["K", "4i", 0.2735, 0, 0.829], ["Ni", "2a", 0, 0, 0], ["Ni", "4h", 0, 0.2564, 0.5], ["F", "4i", 0.0895, 0, 0.4016], ["F", "4i", 0.4017, 0, 0.54], ["F", "8j", 0.0913, 0.2206, 0.8832]], "relaxed_in": "r²SCAN+U (U = 2.4 eV on Ni)", "starting_structure": "a calculated one from the Alexandria database"}, "ground_state": {"method": "r²SCAN+U", "program": "our DFT code", "energy_above_hull_meV_per_atom": 59, "magnetic_order": "ferromagnetic", "kind_of_order_is_decided_in_this_method": false}, "notes_on_the_results": {"notes": ["The basins leave out 4% of the cell, where the density is under 0.001 electrons per bohr³.", "The remaining notes are on the crystal's structure and ground state.", "The magnetic order is undecided, since the lowest states are too close to rank with confidence."]}, "run_times": {"this_property": ["Our DFT code, r²SCAN+U single point with Bader charges (13 atoms, 192 k-points, spin-polarised): 53 s on 16 vCPUs (Intel Xeon)."]}}